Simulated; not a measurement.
{"formula": "Mg2Ni5P3", "space_group": "Cmc2_1", "property": "electric field gradients and quadrupole couplings", "method": {"name": "r²SCAN", "program": "our DFT code", "known_error": "In our tests on 74 crystals, 83 quadrupole couplings of various elements lay typically 10% from the measured ones, and within 25% four times in five, though small ones can be far off."}, "notes": ["The gradients are for atoms at rest. Vzz is the tensor's principal value of largest size. A coupling is the size of eQVzz/h, for the isotope's tabulated quadrupole moment Q (Stone, IAEA, INDC(NDS)-0833, 2021). A site's number counts its element's sites in the structure's order."], "caution": "Some of these results are doubtful; see the notes after them.", "structure": {"cell": {"a": 3.75, "b": 21.477, "c": 6.217}, "sites": [["Mg", "4a", 0, 0.0236, 0], ["Mg", "4a", 0, 0.3261, 0.0079], ["Ni", "4a", 0, 0.0911, 0.3921], ["Ni", "4a", 0, 0.2086, 0.851], ["Ni", "4a", 0, 0.2189, 0.2469], ["Ni", "4a", 0, 0.3739, 0.4817], ["Ni", "4a", 0, 0.4441, 0.1532], ["P", "4a", 0, 0.1121, 0.7386], ["P", "4a", 0, 0.2705, 0.554], ["P", "4a", 0, 0.4491, 0.7732]], "relaxed_in": "r²SCAN", "starting_structure": "a calculated one from the Alexandria database"}, "values": {"sites": {"Mg1": {"Vzz_1e21_V_per_m2": -0.78, "asymmetry": 0.2, "Vzz_axis": "at 28° to its shortest bond (to P)", "isotope": "25Mg", "quadrupole_coupling_size_MHz": 3.77, "highest_NQR_line_MHz": 1.12}, "Mg2": {"Vzz_1e21_V_per_m2": 1.02, "asymmetry": 0.15, "Vzz_axis": "at 59° to its shortest bond (to Ni)", "isotope": "25Mg", "quadrupole_coupling_size_MHz": 4.9, "highest_NQR_line_MHz": 1.46}, "Ni1": {"Vzz_1e21_V_per_m2": 3.2, "asymmetry": 0.23, "isotope": "61Ni", "quadrupole_coupling_size_MHz": 12.5, "highest_NQR_line_MHz": 6.32}, "Ni2": {"Vzz_1e21_V_per_m2": -1.5, "asymmetry": 0.45, "isotope": "61Ni", "quadrupole_coupling_size_MHz": 5.87, "highest_NQR_line_MHz": 3.04}, "Ni3": {"Vzz_1e21_V_per_m2": -1.04, "asymmetry": 0.56, "isotope": "61Ni", "quadrupole_coupling_size_MHz": 4.09, "highest_NQR_line_MHz": 2.15}, "Ni4": {"Vzz_1e21_V_per_m2": 3.12, "asymmetry": 0.98, "isotope": "61Ni", "quadrupole_coupling_size_MHz": 12.2, "highest_NQR_line_MHz": 7.01}, "Ni5": {"Vzz_1e21_V_per_m2": 3.15, "asymmetry": 1.0, "isotope": "61Ni", "quadrupole_coupling_size_MHz": 12.3, "highest_NQR_line_MHz": 7.12}, "P1": {"Vzz_1e21_V_per_m2": -1.55, "asymmetry": 0.98}, "P2": {"Vzz_1e21_V_per_m2": 1.91, "asymmetry": 0.3}, "P3": {"Vzz_1e21_V_per_m2": -3.04, "asymmetry": 0.57}}}, "ground_state": {"method": "r²SCAN", "program": "our DFT code", "energy_above_hull_meV_per_atom": 74, "magnetic_order": "none"}, "notes_on_the_results": {"notes": ["The gradient at Ni1, Ni2, Ni3, Ni4 and Ni5 is less sure than the known error says. In our repeats of gradients over 0.3 × 10²¹ V/m² that passed our other checks, our DFT code's and VASP's sizes differed by over a quarter at 17 of 48 sites of Ni and 12 of 44 of Ir, against 4% of all others.", "At Ni1, Ni2, Ni3, Ni4, Ni5, P1, P2 and P3, a coarser mesh of k-points may change the gradient by up to a quarter, or by 0.04 × 10²¹ V/m² where it is small.", "Where the asymmetry is near 1, Vzz's sign and axis say little."]}, "run_times": {"this_property": ["Our DFT code, r²SCAN single point with electric field gradients, 2 runs (20 atoms): 84 s (360 k-points) and 2.1 min (800 k-points) on 16 vCPUs (Intel Xeon)."]}}